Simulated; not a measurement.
{"formula": "AuAsO4", "space_group": "I-4", "property": "spin–orbit splittings at the band edges", "method": {"name": "r²SCAN with spin–orbit coupling", "program": "dft", "known_error": "In our tests on 11 semiconductors with no atom heavier than tellurium, r²SCAN's split-off energies were typically 5% under the measured ones (in Carrier and Wei, arXiv:cond-mat/0403409), while its gaps are usually too narrow, and its spin splittings have had only one test against measurement (Sakano et al., arXiv:1205.3005)."}, "notes": ["The bands, and so the gap, were made self-consistent with spin–orbit coupling, with no atom moved.", "Coordinates of k are in the reciprocal axes of the conventional cell.", "The remaining notes are on the crystal's structure and ground state.", "In our tests on compounds of Rh, Ir, Pd, Pt or Au with oxygen or a halogen, the gap in r²SCAN was typically 30 to 50% narrower than HSE06's, which may itself be too wide."], "values": {"r²SCAN_gap_without_the_coupling_eV": 2.4, "r²SCAN_gap_with_the_coupling_eV": 2.34, "valence_top_at": "near k = (0.24, 0.46, 0.47)", "conduction_bottom_at": "near k = (0.04, 0.51, 0)", "valence_spin_splitting_meV": 130, "conduction_spin_splitting_meV": 62}, "structure": {"cell": {"a": 6.035, "c": 4.471}, "sites": [["Au", "2a", 0, 0, 0], ["As", "2c", 0, 0.5, 0.25], ["O", "8g", 0.1175, 0.3081, 0.0198]], "relaxed_in": "r²SCAN", "starting_structure": "a calculated one from the Open Quantum Materials Database"}, "ground_state": {"method": "r²SCAN", "program": "dft", "energy_above_hull_meV_per_atom": 51, "magnetic_order": "none"}, "notes_on_the_results": {"notes": ["Without the coupling, neither edge is a threefold level that lies clear of the other bands, so no split-off energy is given.", "Spins at the valence edge: the band's two branches lie 133 meV apart. The edge is a valley away from the k-points at which time reversal makes them meet, so it has no linear coefficient. Of such points the band comes nearest to the edge at the zone-boundary point k = (0.5, 0, 0.5), 49 meV lower, near which its branches part by 2αk, with α of 0.40 eV Å roughly along [1 2 −1], 0.26 roughly along [1 0 1], and next to nothing at right angles to both.", "Spins at the conduction edge: the band's two branches lie 62 meV apart. The edge is a valley away from the k-points at which time reversal makes them meet, so it has no linear coefficient. Of such points the band comes nearest to the edge at Γ, 135 meV higher, near which its branches part by 2αk, with α of 0.08 eV Å across [0 0 1] and next to nothing along it.", "The remaining notes are on the crystal's structure and ground state.", "The crystal lies 51 meV per atom above another structure of this formula, one from the Materials Project in space group C2/c."]}, "run_times": {"this_property": ["r²SCAN+SOC single point with band energies (6 atoms, 108 k-points, with a search for the band edges over many further k-points): 5 s on 16 vCPUs (AMD EPYC)."]}}